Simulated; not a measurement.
{"formula": "Sn4(C2O4)(PO4)2", "space_group": "P2_1/c", "property": "Mössbauer parameters", "of": {"nucleus": "119Sn"}, "method": {"name": "r²SCAN", "program": "dft", "known_error": "In our tests its isomer shifts missed 27 measured ones by 0.12 mm/s on average, and its splittings were typically a quarter off, and too large for tin(II)."}, "notes": ["The parameters are for atoms at rest. Velocities are for the γ ray of 23.87 keV. The splitting has the sign of eQVzz, for the excited level's tabulated quadrupole moment Q of −132 mb (Stone, IAEA, INDC(NDS)-0833, 2021). A site's number counts its element's sites in the structure's order.", "The isomer shift is against CaSnO₃ or SnO₂, from the density at the nucleus by a straight line that is fitted to the measured shifts of 27 sites. How well it ranks similar crystals hasn't been tested.", "Spin–orbit coupling is left out, which can move the gradients at and beside Sn. In our tests it moved some heavy elements' by next to nothing, and Bi's in Bi₂Se₃ by over half.", "The remaining notes are on the crystal's structure and ground state.", "The gap in r²SCAN is typically 20 to 30% too narrow, by our tests."], "structure": {"cell": {"a": 4.753, "b": 5.899, "c": 22.227, "beta": 96.16}, "sites": [["Sn", "4e", 0.2309, 0.128, 0.0682], ["Sn", "4e", 0.2512, 0.6589, 0.183], ["C", "4e", 0.4382, 0.5858, 0.0213], ["P", "4e", 0.2242, 0.7322, 0.8268], ["O", "4e", 0.0904, 0.1841, 0.6627], ["O", "4e", 0.2415, 0.5928, 0.2764], ["O", "4e", 0.2663, 0.5121, 0.0558], ["O", "4e", 0.348, 0.5018, 0.8109], ["O", "4e", 0.3648, 0.6692, 0.3867], ["O", "4e", 0.4828, 0.2132, 0.982]], "relaxed_in": "r²SCAN", "starting_structure": "a calculated one from the Materials Project"}, "values": {"sites": {"Sn1": {"isomer_shift_mm_per_s": 3.58, "quadrupole_splitting_mm_per_s": 2.12, "Vzz_1e21_V_per_m2": -25.2, "asymmetry": 0.28, "Vzz_axis": "at 25° to its shortest bond (to O)"}, "Sn2": {"isomer_shift_mm_per_s": 3.17, "quadrupole_splitting_mm_per_s": 2.14, "Vzz_1e21_V_per_m2": -25.2, "asymmetry": 0.37, "Vzz_axis": "at 50° to its shortest bond (to O)"}}, "mean_isomer_shift_mm_per_s": 3.37}, "ground_state": {"method": "r²SCAN", "program": "dft", "energy_above_hull_meV_per_atom": 112, "magnetic_order": "none"}, "notes_on_the_results": {"notes": ["By Löwdin's projections, Sn1's valence shell holds 1.77 s and 1.26 p electrons, of which the p orbital along the axis of Vzz holds 0.56 electrons, and the two across it 0.35 each on average; Sn2's valence shell holds 1.71 s and 1.27 p electrons, of which the p orbital along the axis of Vzz holds 0.63 electrons, and the two across it 0.32 each on average. These counts move charge from anions to cations, so they compare only between sites with like neighbours, and to about 0.03 electron. In our tests such counts followed large changes of a gradient, but not always those of about 10%. In a few test crystals an s electron was worth about +3.6 mm/s of shift, and a p electron −0.4."]}, "run_times": {"this_property": ["r²SCAN single point with electric field gradients (40 atoms, 70 k-points): 14 s on 16 vCPUs (AMD EPYC).", "r²SCAN single point (40 atoms, 70 k-points): 32 s on 16 vCPUs (AMD EPYC).", "Together these used 12 vCPU-minutes."]}}